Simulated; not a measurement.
{"step": "CH2CCH2O* → CHCCH2O* + H*", "face": "Co(0001)", "about": "Part of a network of reactions for the thermal atomic layer deposition of Co on itself. The slab was cut from the crystal at rev-vdW-DF2's lattice (a = 2.478, c = 4.003 Å), and is 6.0 Å thick, with its lowest 50% of atoms held. It's a magnet in rev-vdW-DF2, with up to 1.7 μB on an atom, and the learned potentials that proposed its structures take no spin. In rev-vdW-DF2's tests of this slab with Cl, CO and an adatom, a finer k-mesh than the energies' moved an energy of adsorption by up to 0.02 eV (1.2%), a wider cell (where the site was the same) by 0.01 eV (0.7%), and more held layers by 0.02 eV (0.9%), where the percentages are of those energies' mean size. r²SCAN+rVV10 makes the clean slab a stronger magnet than rev-vdW-DF2 does (1.80 μB an atom against 1.67), and can stand apart on it: counted from CH₄ and H₂, it puts a C atom 0.67 eV higher, against at most 0.13 on the pure metals without spin.", "method": "Plane-wave PAW DFT in our DFT code. rev-vdW-DF2 made the structures and vibrations, from starts that learned potentials proposed, and r²SCAN+rVV10, optB88-vdW and RPBE are single points on those structures. optB88-vdW is close kin to rev-vdW-DF2, so their agreement shows little, and RPBE has no dispersion, so it binds large fragments too weakly. A star marks what is adsorbed. Each fragment is alone in its cell on a clean face, where a film that grows is crowded and rough. Energies are electronic, with no zero-point energy unless they say so. The slab is Co64, with its lowest 32 atoms held, in a cell of 0.85 nm² by 22.5 Å, with a dipole correction. Its k-mesh is 2×2 shifted for structures and 3×3 shifted for energies, which are extrapolated from a Gaussian smearing of 0.2 eV. Each energy had a search for lower electronic states. rev-vdW-DF2's also tested for a magnet, and the other methods have spin only where it found one. Wavenumbers are with the slab held still, so by the reduced mass the stretch of a bond to one of its atoms is too low, by up to about half where that atom is much the lighter. Reactants and products are each at their lowest found, and apart, from runs that aren't among those timed here. Atoms count as bonded within 1.22 times the sum of their covalent radii plus 0.1 Å, and hollows of different stacking aren't told apart.", "search": "The learned potential PET-MAD began 18 scans and 40 guesses with the bonds half made, and refined the lowest, which it also tried at 24 other places. Another learned potential climbed from 32 copies of the lowest tops. DFT tried 3 of the lowest paths, and a lower one may exist. Moves between sites and conformers are taken to be faster than the step. One calculator jumped between all these structures, which is the likely cause of any warning on its trajectory's energy.", "known_errors": ["Against 15 barriers of small molecules on Ru, Rh, Ir and NiAl, derived from measurements (three are those of functionals that match molecular beams, one of them RPBE), the mean absolute error was 0.41 eV (46% of the mean size) in rev-vdW-DF2, 0.50 (55%) in r²SCAN+rVV10, 0.35 (39%) in optB88-vdW and 0.16 (18%) in RPBE. On average rev-vdW-DF2 put the 7 from the gas 0.56 eV (77%) too low, the 5 splittings on the surface 0.29 eV (31%) too low and the 3 recombinations 0.28 eV (22%) too high. In rev-vdW-DF2, 29 differences between them of over 0.2 eV (0.87 on average) were 58% off, and 86% had the right sign. So rev-vdW-DF2 missed our pass mark (0.2 eV and 25%, with differences under 50% off and 85% right in sign). RPBE met it. Trends between faces are barely tested. No measured case had a halogen, a precursor or a large ligand, or was on Mo or a silicide.", "A random 162 steps were searched again on PET-MAD alone, about three times as hard and from another seed. In rev-vdW-DF2 its top was over 0.1 eV lower (about 14% of a typical barrier) in 24, and that much higher in 11. Only 10 of the lower ones were converged saddles that lead to the products, and those were at most 0.5 eV lower.", "As a test of the program alone, VASP made r²SCAN+rVV10 single points on the same structures for 1099 steps of smaller fragments without spin. Its barriers differed from our DFT code's by a mean 0.004 eV (0.6% of their mean size), and by at most 0.03."], "outcome": "The top is a saddle that was converged on DFT's forces, with a negative curvature along its mode. DFT relaxations from its two sides gave the structures before and after it. Those could stop at 0.05 eV/Å, so either may be a shelf and no true minimum.", "top_above_the_reactants_eV": {"rev-vdW-DF2": 0.25, "r²SCAN+rVV10": 0.42, "optB88-vdW": 0.38, "RPBE": 0.38, "range": "0.17 eV, 48% of their mean size (0.17 eV without RPBE)"}, "reaction_energy_eV": {"rev-vdW-DF2": -0.65, "r²SCAN+rVV10": -0.78, "optB88-vdW": -0.53, "RPBE": -0.51, "range": "0.27 eV, 44% of their mean size (0.25 eV without RPBE)", "signs": "agree"}, "rates": {"about": "By transition-state theory, at kT/h over the highest in free energy of the top and the two sides, with no tunnelling, diffusion or count of equivalent paths. Where two fragments meet, a constant is per site, and is to be multiplied by both coverages. The adsorbate's atoms vibrate harmonically on a rigid slab, with imaginary modes and those under 50 cm⁻¹ raised to that, which understates the entropy of what is loosely bound.", "°C": [200, 300, 400], "forward": {"rev-vdW-DF2_zero_point_change_to_the_top_eV": -0.13, "rev-vdW-DF2_prefactor_over_the_top_at_300_°C_per_s": "4.4e+12", "log10_rate_constant_per_s": {"rev-vdW-DF2": [11.4, 11.7, 11.8], "r²SCAN+rVV10": [9.6, 10.1, 10.6], "optB88-vdW": [10.0, 10.5, 10.8], "RPBE": [10.0, 10.5, 10.8], "range": [1.8, 1.6, 1.2], "range_without_RPBE": [1.8, 1.6, 1.2]}}, "backward": {"rev-vdW-DF2_zero_point_change_to_the_top_eV": -0.02, "rev-vdW-DF2_prefactor_over_the_top_at_300_°C_per_s": "1.1e+13", "log10_rate_constant_per_s": {"rev-vdW-DF2": [3.7, 5.4, 6.6], "r²SCAN+rVV10": [0.4, 2.7, 4.2], "optB88-vdW": [3.5, 5.2, 6.4], "RPBE": [3.7, 5.4, 6.5], "range": [3.3, 2.7, 2.4], "range_without_RPBE": [3.3, 2.7, 2.4]}}}, "in_rev-vdW-DF2": {"apart": {"CH2CCH2O*": "C to 1 Co; C to 3 Co; O to 3 Co", "CHCCH2O*": "C to 3 Co (×2); O to 3 Co", "H*": "H to 3 Co"}, "along_the_path": {"before": {"eV_against_the_top_on_the_structures_mesh": -0.2, "parting_C1–H2_Å": 1.14, "bonded": "C to 2 Co; C to 3 Co; O to 3 Co"}, "top": {"eV_against_the_top_on_the_structures_mesh": 0.0, "parting_C1–H2_Å": 1.36, "bonded": "C to 3 Co (×2); H to 2 Co; O to 3 Co"}, "after": {"eV_against_the_top_on_the_structures_mesh": -0.73, "parting_C1–H2_Å": 2.72, "bonded": "C to 3 Co (×2); H to 3 Co; O to 3 Co"}}, "at_the_top": {"bonds_to_the_slab_Å": {"C1–Co(s)": [2.05, 2.13, 2.15], "H2–Co(s)": [1.76, 1.8], "C4–Co(s)": [1.95, 2.02, 2.08], "O8–Co(s)": [1.97, 2.08, 2.21]}, "own_bonds_Å": {"C1–H2": 1.36, "C1–H3": 1.1, "C1–C4": 1.41, "C4–C5": 1.51, "C5–H6": 1.1, "C5–H7": 1.11, "C5–O8": 1.46}, "bader_charge_e": -1.22, "bader_charges_e": {"C1": -0.35, "H2": -0.06, "H3": 0.08, "C4": -0.4, "C5": 0.47, "H6": 0.04, "H7": 0.03, "O8": -1.03}, "work_function_eV": {"clean": 5.21, "with_it": 4.44}, "d_band_centre_of_the_bonded_atoms_when_clean_eV": -1.39, "moment_of_the_cell_μB": {"clean": 106.89, "with_it": 105.52}, "largest_move_of_a_slab_atom_Å": 0.15, "wavenumbers_cm-1": "533i 138 173 246 275 336 358 389 501 571 805 857 883 935 1011 1059 1146 1246 1275 1338 1412 2887 2951 2989", "structure_Å": "C1 0.00 0.00 1.57; H2 1.16 0.63 1.23; H3 -0.21 0.47 2.55; C4 -0.06 -1.40 1.41; C5 -0.58 -2.46 2.36; H6 0.23 -2.95 2.91; H7 -1.31 -2.04 3.07; O8 -1.27 -3.45 1.54; Co(s) -1.19 -0.61 0.02; Co(s) 1.42 -0.72 0.12; Co(s) 0.09 1.49 0.06; Co(s) 0.15 -2.81 -0.03; Co(s) -1.10 -4.94 0.10; Co(s) -2.42 -2.82 0.07"}}, "run_times": ["a search for a fragment's poses with the learned potential PET-MAD (72 atoms): 586 s on 16 vCPUs (AMD EPYC).", "a search for a step's saddles with the learned potential PET-MAD (72 atoms): 898 s on 16 vCPUs (AMD EPYC).", "rev-vdW-DF2 search for a saddle and its ends in our DFT code, with the learned potential PET-MAD choosing the steps, 2 runs (72 atoms): 707 to 2,371 s each on 16 vCPUs (AMD EPYC, Intel Xeon).", "rev-vdW-DF2 relaxation of a slab in our DFT code (64 atoms): 82 s on 16 vCPUs (Intel Xeon).", "rev-vdW-DF2 single point on a slab in our DFT code, with a search for lower electronic states, 3 runs (64 to 72 atoms): 138 to 294 s each on 16 vCPUs (AMD EPYC, Intel Xeon).", "r²SCAN+rVV10 single point on a slab in our DFT code, with a search for lower electronic states, 2 runs (64 to 72 atoms): 241 to 359 s each on 16 vCPUs (AMD EPYC).", "optB88-vdW single point on a slab in our DFT code, with a search for lower electronic states, 2 runs (64 to 72 atoms): 189 to 277 s each on 16 vCPUs (AMD EPYC, Intel Xeon).", "RPBE single point on a slab in our DFT code, with a search for lower electronic states, 2 runs (64 to 72 atoms): 124 to 188 s each on 16 vCPUs (AMD EPYC, Intel Xeon).", "searches for saddles and their ends with a learned potential, and not DFT (72 atoms): 31 s on one shared H100.", "rev-vdW-DF2 force constants of an adsorbate by finite differences in our DFT code, 2 runs (72 atoms): 609 to 876 s each on 16 vCPUs (AMD EPYC, Intel Xeon)."]}